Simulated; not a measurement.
{"formula": "CrW2TeO12", "space_group": "P1", "property": "relaxed structure and formation energy", "method": {"name": "r²SCAN", "program": "our DFT code", "known_error": "On oxides and halides in our tests, it missed measured formation enthalpies by 0.07 eV per atom and volumes by 1% on average. Its competing phases and elements may have used any of our builds. Put on one zero, their energies agreed within 0.13 meV per atom in nine of ten, but about one magnetic run in fifty ended in another state."}, "notes": ["A learned potential took the relaxation's first steps, and DFT finished it. No distortion of lower symmetry was looked for, except any that an order of spins or orbitals brings, so the crystal may be unstable against one.", "The values with spin–orbit coupling rest on a further run, with no atom moved. All the others leave it out. In our tests on six compounds, our DFT code and VASP differed by 0.01 eV per atom on average in the coupling's effect on the formation energy.", "The hull is built from a list of measured and predicted phases of these elements, in the same method. Most of those were relaxed by a learned potential and then loosely by DFT, which in a few left the potential's cell as it was.", "In our tests the cohesive energies of 22 transition metals missed by 0.4 eV per atom on average, and a compound carries its elements' errors in proportion.", "A label such as W1 counts that element's sites, in the structure's order.", "Our list of phases has no other structure of this formula, so none was compared.", "The relaxed crystal is itself among the listed phases, one from the Materials Project.", "The gap in r²SCAN is typically 20 to 30% too narrow, by our tests."], "caution": "Some of these results are doubtful; see the notes after them.", "values": {"formation_energy_eV_per_atom": -1.754, "energy_above_hull_meV_per_atom": 55, "cohesive_energy_eV_per_atom": 5.24, "band_gap_eV": 2.04, "density_g_per_cm3": 6.34, "volume_Å3_per_atom": 12.11, "magnetic_order": "none", "formation_energy_with_spin_orbit_eV_per_atom": -1.742, "band_gap_with_spin_orbit_eV": 2.02, "dimensions_of_bonding": 3, "is_polar": true, "nearest_neighbours_Å": {"Cr–O": 1.62, "W–O": 1.73, "Te–O": 1.9}, "neighbours": {"Cr": "6 O (3 at 1.62 to 1.63 and 3 at 2.09 to 2.10 Å)", "W1": "6 O (4 at 1.74 to 1.92 and 2 at 2.18 to 2.19 Å) [WO₆ octahedron, uneven bonds, angles 79 to 102°]", "W2": "6 O (5 at 1.73 to 1.91 and 1 at 2.21 Å) [WO₆ octahedron, uneven bonds, angles 80 to 99°]", "Te": "6 O (2 at 1.90, 3 at 1.91 and 1 at 1.92 Å) [TeO₆ octahedron]", "O1, O2 and O9": "1 Cr at 1.62 to 1.63 Å and 1 W at 2.18 to 2.21 Å (Cr–O–W 141 to 149°)", "O3, O5, O6, O7, O8 and O10": "1 W at 1.89 to 1.92 Å and 1 Te at 1.90 to 1.92 Å (W–O–Te 142 to 155°)", "O4, O11 and O12": "1 W at 1.73 to 1.75 Å and 1 Cr at 2.09 to 2.10 Å (W–O–Cr 143 to 151°)"}, "shortest_distances_of_other_pairs_Å": {"Cr–W": 3.6}, "lowest_mixture_of_other_formulas": [{"formula": "WO3", "space_group": "Pbcn", "share_of_atoms": 0.5, "formation_energy_eV_per_atom": -2.313, "structure_is_from": "the Materials Project"}, {"formula": "TeO3", "space_group": "R-3c", "share_of_atoms": 0.25, "formation_energy_eV_per_atom": -0.932, "structure_is_from": "the Materials Project"}, {"formula": "Cr5O12", "space_group": "Pbcn", "share_of_atoms": 0.212, "formation_energy_eV_per_atom": -1.969, "structure_is_from": "the Materials Project"}, {"formula": "O2", "space_group": "C2/m", "share_of_atoms": 0.037, "formation_energy_eV_per_atom": -0.028, "structure_is_from": "the Materials Project"}], "energy_above_that_mixture_meV_per_atom": 55}, "structure": {"cell": {"a": 5.054, "b": 5.268, "c": 7.286, "alpha": 92.97, "beta": 89.99, "gamma": 90.06}, "sites": [["Cr", "1a", 0, 0, 0], ["W", "1a", 0.5105, 0.4973, 0.0346], ["W", "1a", 0.9862, 0.9291, 0.4994], ["Te", "1a", 0.4982, 0.4286, 0.5355], ["O", "1a", 0.1021, 0.9455, 0.7916], ["O", "1a", 0.1861, 0.2337, 0.0779], ["O", "1a", 0.1977, 0.6323, 0.4842], ["O", "1a", 0.298, 0.7519, 0.082], ["O", "1a", 0.2959, 0.1294, 0.4818], ["O", "1a", 0.3933, 0.4275, 0.7869], ["O", "1a", 0.5957, 0.4238, 0.2812], ["O", "1a", 0.699, 0.7305, 0.5848], ["O", "1a", 0.7138, 0.1345, 0.976], ["O", "1a", 0.7995, 0.2264, 0.587], ["O", "1a", 0.8072, 0.6492, 0.9833], ["O", "1a", 0.8957, 0.9336, 0.2707]], "relaxed_in": "r²SCAN", "before_relaxation": {"source": "a calculated one from the Alexandria database", "space_group": "P1", "cell": {"a": 5.169, "b": 5.348, "c": 7.431, "alpha": 92.26, "beta": 90.01, "gamma": 90.05}, "sites": [["Cr", "1a", 0, 0, 0], ["W", "1a", 0.5056, 0.497, 0.0313], ["W", "1a", 0.9868, 0.9395, 0.5006], ["Te", "1a", 0.4971, 0.4387, 0.5322], ["O", "1a", 0.0902, 0.9519, 0.7877], ["O", "1a", 0.1984, 0.2294, 0.0712], ["O", "1a", 0.1991, 0.6427, 0.4837], ["O", "1a", 0.2812, 0.747, 0.0754], ["O", "1a", 0.2948, 0.1415, 0.4817], ["O", "1a", 0.396, 0.4338, 0.7825], ["O", "1a", 0.5924, 0.4347, 0.28], ["O", "1a", 0.6988, 0.7371, 0.5812], ["O", "1a", 0.7211, 0.1526, 0.9798], ["O", "1a", 0.7951, 0.2348, 0.5836], ["O", "1a", 0.7964, 0.6665, 0.9836], ["O", "1a", 0.9012, 0.9442, 0.2691]]}}, "notes_on_the_results": {"notes": ["Through its 6 O, Cr shares corners with 6 W. Through its 6 O, W1 shares corners with 4 Cr and 2 Te. Through its 6 O, W2 shares corners with 2 Cr and 4 Te. Through its 6 O, Te shares corners with 6 W.", "The formation energy is relative to antiferromagnetic bcc Cr, bcc W, trigonal Te and O₂ molecules.", "No moments survive from a start with parallel spins.", "Whether the band gap is direct is left open, since the calculated cell is nearly 2 copies of a smaller one, whose bands it folds together."]}, "run_times": {"relaxation_and_ground_state": ["The learned potential PET-OMat, first guess at the structure, which DFT may not use (16 atoms): 15 s on 4 vCPUs (AMD EPYC).", "Our DFT code, r²SCAN single point, 2 runs (16 atoms): 12 s (54 k-points, spin-polarised) and 12 s (200 k-points) on 16 vCPUs (AMD EPYC).", "Our DFT code, r²SCAN single point (16 atoms, 36 k-points): 13 s on 4 vCPUs (AMD EPYC).", "Our DFT code, r²SCAN relaxation (16 atoms, 54 k-points, 8 steps): 14 s on 16 vCPUs (AMD EPYC).", "Our DFT code, r²SCAN single point with band energies (16 atoms, 60 k-points, bands at 133 k-points): 14 s on 16 vCPUs (AMD EPYC).", "Our DFT code, r²SCAN single point with band energies, 2 runs (16 atoms, 60 k-points): 21 s (bands at 15 k-points) and 29 s (bands at 29 k-points) on 4 vCPUs (AMD EPYC).", "Our DFT code, r²SCAN+SOC single point with band energies (16 atoms, 36 k-points, bands at 14 k-points): 20 s on 16 vCPUs (AMD EPYC).", "Together these used 24 vCPU-minutes."]}}